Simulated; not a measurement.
{"formula": "SrPdSn6", "space_group": "Amm2", "property": "relaxed structure and formation energy", "method": {"name": "r²SCAN", "program": "dft", "known_error": "On alloys and other crystals with few anions or none in our tests, it missed measured formation enthalpies by 0.05 eV per atom and volumes by 1.5% on average. Its competing phases and elements may have used any of our builds. Put on one zero, their energies agreed within 0.13 meV per atom in nine of ten, but about one magnetic run in fifty ended in another state."}, "notes": ["A learned potential took the relaxation's first steps, and DFT finished it. No distortion of lower symmetry was looked for, except any that an order of spins or orbitals brings, so the crystal may be unstable against one.", "The values with spin–orbit coupling rest on a further run, with no atom moved. All the others leave it out.", "The hull is built from a list of measured and predicted phases of these elements, in the same method. Most of those were relaxed by a learned potential and then loosely by DFT, which in a few left the potential's cell as it was.", "In our tests the cohesive energies of 22 transition metals missed by 0.4 eV per atom on average, and a compound carries its elements' errors in proportion.", "The states at the Fermi level are averaged over about 0.1 eV.", "A label such as Sn1 counts that element's sites, in the structure's order.", "The formation energy is relative to fcc Sr (ferromagnetic in r²SCAN, unlike the real metal; the moments lower that metal by about 8 meV per Sr atom), fcc Pd (ferromagnetic in r²SCAN, unlike the real metal; the moments lower that metal by about 10 meV per Pd atom) and grey Sn.", "Our list of phases has no other structure of this formula, so none was compared.", "r²SCAN puts grey tin, the reference for Sn, about 0.1 eV per atom too far below white tin, the metal (against the real difference in Mehl et al., arXiv:2010.07168). So a metal's formation energy can be about 0.1 eV too high for each Sn atom, as our fit to measured intermetallics also finds, with a wide scatter. That changes its energy above the hull only where elemental Sn is a competing phase."], "structure": {"cell": {"a": 4.316, "b": 8.711, "c": 11.441}, "sites": [["Sr", "2a", 0, 0, 0], ["Pd", "2a", 0, 0, 0.401], ["Sn", "2b", 0.5, 0, 0.2395], ["Sn", "2b", 0.5, 0, 0.757], ["Sn", "4d", 0, 0.2465, 0.7465], ["Sn", "4e", 0.5, 0.172, 0.5038]], "relaxed_in": "r²SCAN", "before_relaxation": {"source": "a calculated one from the Alexandria database", "space_group": "Amm2", "cell": {"a": 4.453, "b": 8.959, "c": 10.818}, "sites": [["Sr", "2a", 0, 0, 0], ["Pd", "2a", 0, 0, 0.4056], ["Sn", "2b", 0.5, 0, 0.2419], ["Sn", "2b", 0.5, 0, 0.7562], ["Sn", "4d", 0, 0.2433, 0.7442], ["Sn", "4e", 0.5, 0.1807, 0.5036]]}}, "values": {"formation_energy_eV_per_atom": -0.226, "energy_above_hull_meV_per_atom": 143, "cohesive_energy_eV_per_atom": 3.41, "band_gap_eV": 0.0, "states_at_fermi_level_per_eV_per_atom": 0.43, "unenhanced_sommerfeld_coefficient_mJ_per_K2_per_mol_of_atoms": 1.02, "density_g_per_cm3": 7.0, "volume_Å3_per_atom": 26.88, "magnetic_order": "none", "formation_energy_with_spin_orbit_eV_per_atom": -0.223, "band_gap_with_spin_orbit_eV": 0.0, "states_at_fermi_level_with_spin_orbit_per_eV_per_atom": 0.43, "dimensions_of_bonding": 3, "is_polar": true, "nearest_neighbours_Å": {"Pd–Sn": 2.83, "Sn–Sn": 3.0, "Sr–Sn": 3.49}, "neighbours": {"Sr": "12 Sn at 3.49 to 3.61 Å [distorted cuboctahedron]", "Pd": "8 Sn (2 at 2.83, 2 at 2.84 and 4 at 2.88 Å)", "Sn1": "2 Pd at 2.84 Å, 6 Sn (4 at 3.09 and 2 at 3.37 Å) and 2 Sr at 3.49 Å", "Sn2": "6 Sn (4 at 3.05 and 2 at 3.26 Å) and 2 Sr at 3.52 Å", "Sn3": "1 Pd at 2.83 Å, 6 Sn (2 at 3.05, 2 at 3.09 and 2 at 3.58 Å) and 2 Sr at 3.58 and 3.61 Å", "Sn4": "2 Pd at 2.88 Å, 5 Sn at 3.00 to 3.58 Å and 2 Sr at 3.58 Å"}, "lowest_mixture_of_other_formulas": [{"formula": "SrPdSn3", "space_group": "I4mm", "share_of_atoms": 0.625, "formation_energy_eV_per_atom": -0.591, "structure_is_from": "the Materials Project"}, {"formula": "Sn", "share_of_atoms": 0.375}], "energy_above_that_mixture_meV_per_atom": 143}, "notes_on_the_results": {"notes": ["No moments survive from a start with parallel spins."]}, "run_times": {"relaxation_and_ground_state": ["The learned potential PET-MAD, first guess at the structure, which DFT may not use (8 atoms): 9 s on 4 vCPUs (AMD EPYC).", "r²SCAN single point, 4 runs (8 atoms): from 13 s (144 k-points, light settings) to 49 s (384 k-points) on 4 vCPUs (Intel Xeon), summing to 1.9 min.", "r²SCAN relaxation, 2 runs (8 atoms): 32 s (225 k-points, 7 steps) and 56 s (384 k-points, 5 steps) on 16 vCPUs (Intel Xeon).", "r²SCAN single point with band energies (8 atoms, 240 k-points, bands at 188 k-points): 21 s on 16 vCPUs (Intel Xeon).", "r²SCAN single point with density of states (8 atoms, 96 k-points, 768-point k-mesh for the density of states): 19 s on 16 vCPUs (Intel Xeon).", "r²SCAN+SOC single point with density of states (8 atoms, 96 k-points, 768-point k-mesh for the density of states): 35 s on 16 vCPUs (Intel Xeon).", "Together these used 51 vCPU-minutes."]}}